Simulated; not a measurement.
{"material": "amorphous Ti₁O₁.₂₂N₀.₅₂ on 4H-SiC", "family": "amorphous insulators on GaN and silicon carbide", "design": {"channel": "4H-SiC", "host": "Ti", "guest": null, "share": 0.1, "nitrogen": 0.3}, "what": "one cell of amorphous Ti₁O₁.₂₂N₀.₅₂", "formula": "Ti39N20O48", "method": "Quenched from the melt with the learned potential PET-MAD, which also gave the vibrations, and relaxed with its cell in r²SCAN (our DFT code). The gap with vibrations is from one snapshot, so its difference from the gap at rest is noisy. A gap is at Γ. It passes over one filled level for every 20 anions, and up to as many empty ones that are spread over fewer than ten atoms. Our DFT code is version 0.2.0, and VASP is version 6.6.1, in our patched build r10. PET-MAD gives forces in two ways, as the gradient of its energy and by a quicker direct prediction, which needn't agree with it. This cell was quenched with the gradient, and the glasses in the method's own check against measurements with the direct forces. The optical permittivity is from r²SCAN in VASP.", "check_against_measurements": {"summary": "Barriers for holes were compared with 18 photoemission values from three groups, mostly of simple oxides on GaN. A change of insulator within one group's values was 0.63 eV off, against 1.03 eV for predicting no change, but among the metal oxides alone it was hardly better than predicting no change. Barriers for electrons failed the same check (1.6 eV off, no better than no change), and oxynitrides, the interface's own dipole and the other properties are unchecked.", "properties": {"barrier for holes": {"bar": "missed, with an error in a change of 0.63 eV, where 0.5 was allowed and predicting no change gives 1.03", "least_change_taken_as_resolved": "0.65 eV"}}, "failed": {"barrier for electrons": "an error in a change of 1.63 eV, against a bar of 0.50 and 1.60 for predicting no change"}}, "known_limit": "Against 12 measured cases on GaN and SiC, ten of this method's conduction edges were within about 0.8 eV, as often high as low. MgO's was about 3 eV too low, and that of an oxide of Al and Ti 1.5 eV too high. So a change in the barrier for electrons between insulators was no better than predicting none.", "caveats": ["By our own rule, a cell is partly crystallised if its cations' strongest Bragg peak is over half a perfect crystal's. Glassy ones have 0.15 to 0.4 of it, and some lie between.", "The hybrid's gaps of these glasses can miss those of real films by about 2 eV either way. Silica's is 9.9 eV against a measured 8.9 (Afanas'ev and Stesmans, 2000), and MgO's barriers on GaN are 2.3 eV for holes and 0.1 for electrons, against a measured 1.2 and 2.8 (Supardan and colleagues, 2019)."], "quench_ps": 14.7, "partly_crystallised": false, "density_g_cm3": 3.556, "optical_permittivity_zz": 6.279, "gap_ev": {"r2scan": 2.437, "hse06": 3.383, "dielectric_dependent_pbe0": 3.404, "dielectric_dependent_pbe0_with_vibrations": 3.043}, "cations": {"Ti": {"anions_around": 5.205, "median_bond_angstrom": 1.946}}, "largest_force_left_ev_angstrom": 0.047, "structure_from_learned_potential": {"lattice_angstrom": [[11.192, 0.0, 0.0], [0.0, 11.192, 0.0], [0.0, 0.0, 11.192]], "sites_fractional": [["O", 0.7163, 0.7393, 0.0779], ["Ti", 0.5676, 0.288, 0.8381], ["O", 0.2742, 0.7165, 0.2707], ["O", 0.5207, 0.6225, 0.0078], ["Ti", 0.3397, 0.7629, 0.6392], ["Ti", 0.9834, 0.1459, 0.3332], ["Ti", 0.0963, 0.2471, 0.0573], ["Ti", 0.4103, 0.2958, 0.6142], ["Ti", 0.7565, 0.8501, 0.971], ["Ti", 0.6366, 0.4283, 0.5327], ["N", 0.3115, 0.0341, 0.9166], ["N", 0.373, 0.9788, 0.3682], ["O", 0.957, 0.8694, 0.1788], ["O", 0.2776, 0.3713, 0.588], ["O", 0.0337, 0.6212, 0.5465], ["O", 0.3864, 0.4874, 0.329], ["O", 0.5164, 0.3726, 0.1503], ["Ti", 0.3197, 0.0768, 0.7533], ["O", 0.1993, 0.9133, 0.1545], ["O", 0.6435, 0.1424, 0.2303], ["O", 0.5606, 0.0128, 0.6729], ["O", 0.0192, 0.1176, 0.1656], ["O", 0.4111, 0.8093, 0.0361], ["Ti", 0.8774, 0.3934, 0.2193], ["O", 0.8597, 0.0278, 0.3498], ["N", 0.5169, 0.8139, 0.2838], ["O", 0.6535, 0.4022, 0.3592], ["O", 0.6083, 0.4114, 0.924], ["N", 0.4746, 0.8179, 0.5317], ["N", 0.7543, 0.4731, 0.1513], ["N", 0.8236, 0.0084, 0.0018], ["O", 0.2444, 0.7904, 0.4998], ["Ti", 0.6045, 0.4852, 0.0764], ["Ti", 0.6426, 0.7475, 0.484], ["Ti", 0.7349, 0.1382, 0.3735], ["Ti", 0.1648, 0.1304, 0.525], ["O", 0.4132, 0.2213, 0.7782], ["N", 0.6229, 0.5857, 0.4831], ["O", 0.004, 0.1971, 0.5118], ["Ti", 0.468, 0.9995, 0.5173], ["O", 0.3163, 0.5396, 0.8871], ["Ti", 0.397, 0.6802, 0.9083], ["O", 0.5811, 0.606, 0.2167], ["O", 0.3314, 0.9278, 0.6906], ["N", 0.0397, 0.7787, 0.3737], ["O", 0.8309, 0.0089, 0.7412], ["O", 0.5497, 0.3776, 0.6849], ["Ti", 0.5575, 0.7547, 0.125], ["Ti", 0.2475, 0.5498, 0.2667], ["N", 0.6051, 0.0223, 0.4265], ["Ti", 0.0757, 0.2556, 0.8008], ["Ti", 0.9826, 0.9897, 0.0649], ["Ti", 0.6693, 0.1069, 0.0702], ["N", 0.9058, 0.874, 0.532], ["O", 0.6194, 0.9418, 0.1145], ["Ti", 0.4852, 0.3638, 0.3113], ["Ti", 0.7098, 0.5662, 0.3119], ["O", 0.2625, 0.6115, 0.6405], ["Ti", 0.2678, 0.8934, 0.0047], ["O", 0.7577, 0.1819, 0.5402], ["O", 0.0788, 0.905, 0.9613], ["Ti", 0.3705, 0.8112, 0.3774], ["Ti", 0.5334, 0.9804, 0.266], ["O", 0.779, 0.226, 0.0091], ["N", 0.016, 0.1524, 0.933], ["N", 0.0381, 0.7951, 0.71], ["Ti", 0.7102, 0.0857, 0.663], ["Ti", 0.8511, 0.1468, 0.8912], ["O", 0.4115, 0.0402, 0.1476], ["O", 0.0751, 0.6256, 0.211], ["Ti", 0.3874, 0.1385, 0.0227], ["O", 0.1735, 0.1512, 0.7166], ["N", 0.1526, 0.4988, 0.4008], ["O", 0.0519, 0.389, 0.6565], ["Ti", 0.0186, 0.5978, 0.3833], ["Ti", 0.9157, 0.3112, 0.6012], ["Ti", 0.5737, 0.8395, 0.7232], ["Ti", 0.883, 0.8511, 0.3641], ["Ti", 0.0522, 0.7618, 0.8689], ["Ti", 0.105, 0.784, 0.2236], ["N", 0.1495, 0.3408, 0.9184], ["N", 0.8601, 0.2521, 0.3159], ["N", 0.1595, 0.1428, 0.3584], ["O", 0.2493, 0.1991, 0.1125], ["Ti", 0.1832, 0.5005, 0.9656], ["O", 0.7954, 0.4144, 0.577], ["N", 0.4591, 0.7213, 0.761], ["Ti", 0.294, 0.1118, 0.2677], ["N", 0.7078, 0.785, 0.6424], ["N", 0.7652, 0.7357, 0.3604], ["O", 0.3942, 0.2259, 0.307], ["O", 0.8839, 0.5074, 0.3436], ["Ti", 0.072, 0.8202, 0.5463], ["O", 0.5079, 0.3133, 0.4825], ["O", 0.8775, 0.7893, 0.8756], ["O", 0.1261, 0.9834, 0.5435], ["O", 0.3533, 0.1328, 0.5693], ["Ti", 0.1628, 0.5051, 0.5734], ["O", 0.6941, 0.191, 0.7841], ["O", 0.6332, 0.8723, 0.8711], ["Ti", 0.8659, 0.8463, 0.6912], ["O", 0.2393, 0.7686, 0.8977], ["O", 0.9091, 0.2468, 0.7521], ["O", 0.0662, 0.6066, 0.9215], ["O", 0.2441, 0.4899, 0.1165], ["O", 0.015, 0.365, 0.1316], ["N", 0.5445, 0.1711, 0.9783]]}, "structure_after_r2scan": {"lattice_angstrom": [[11.185, -0.136, -0.306], [-0.136, 10.85, 0.082], [-0.306, 0.082, 11.228]], "sites_fractional": [["O", 0.729, 0.7467, 0.0922], ["Ti", 0.5921, 0.2575, 0.8638], ["O", 0.2591, 0.705, 0.2748], ["O", 0.5429, 0.6331, 0.0019], ["Ti", 0.3373, 0.7542, 0.6444], ["Ti", 0.9946, 0.1683, 0.3326], ["Ti", 0.0935, 0.2482, 0.053], ["Ti", 0.4172, 0.3115, 0.6241], ["Ti", 0.7736, 0.8273, 0.9639], ["Ti", 0.6296, 0.4313, 0.5389], ["N", 0.3013, 0.0338, 0.9223], ["N", 0.3671, 0.9715, 0.3749], ["O", 0.9504, 0.874, 0.1869], ["O", 0.2617, 0.3439, 0.5776], ["O", 0.0258, 0.6017, 0.5661], ["O", 0.3758, 0.4554, 0.3296], ["O", 0.5137, 0.3705, 0.1504], ["Ti", 0.3221, 0.0758, 0.7579], ["O", 0.1923, 0.9296, 0.1821], ["O", 0.6594, 0.1448, 0.225], ["O", 0.5559, 0.9953, 0.6814], ["O", 0.0258, 0.1244, 0.1668], ["O", 0.4105, 0.7955, 0.0576], ["Ti", 0.9108, 0.4527, 0.2008], ["O", 0.8746, 0.0525, 0.3429], ["N", 0.518, 0.8164, 0.3036], ["O", 0.6601, 0.3664, 0.3602], ["O", 0.5995, 0.404, 0.9265], ["N", 0.4672, 0.8036, 0.539], ["N", 0.7637, 0.4868, 0.1462], ["N", 0.8256, 0.9951, 0.0042], ["O", 0.2361, 0.7855, 0.5045], ["Ti", 0.6048, 0.4873, 0.0756], ["Ti", 0.6333, 0.7561, 0.4732], ["Ti", 0.75, 0.2194, 0.3495], ["Ti", 0.1844, 0.1732, 0.5201], ["O", 0.4286, 0.2235, 0.7796], ["N", 0.624, 0.5855, 0.4604], ["O", 0.0212, 0.231, 0.4996], ["Ti", 0.453, 0.9955, 0.5351], ["O", 0.3257, 0.533, 0.9091], ["Ti", 0.4018, 0.6814, 0.9185], ["O", 0.58, 0.6027, 0.2152], ["O", 0.3241, 0.9256, 0.6896], ["N", 0.037, 0.7865, 0.3804], ["O", 0.809, 0.005, 0.7309], ["O", 0.5291, 0.4338, 0.6649], ["Ti", 0.5673, 0.7623, 0.1383], ["Ti", 0.2409, 0.5326, 0.279], ["N", 0.5946, 0.0325, 0.454], ["Ti", 0.0773, 0.2484, 0.7962], ["Ti", 0.9885, 0.9934, 0.0671], ["Ti", 0.6754, 0.0866, 0.0712], ["N", 0.9079, 0.8897, 0.5289], ["O", 0.6123, 0.9413, 0.1365], ["Ti", 0.4844, 0.3357, 0.3069], ["Ti", 0.7174, 0.5805, 0.3165], ["O", 0.2659, 0.594, 0.6509], ["Ti", 0.2723, 0.8957, 0.0269], ["O", 0.786, 0.1899, 0.5174], ["O", 0.0851, 0.8828, 0.99], ["Ti", 0.3679, 0.8013, 0.3821], ["Ti", 0.5292, 0.997, 0.291], ["O", 0.7486, 0.2089, 0.9435], ["N", 0.012, 0.1377, 0.9331], ["N", 0.0498, 0.8171, 0.7082], ["Ti", 0.695, 0.0863, 0.6197], ["Ti", 0.8527, 0.1163, 0.8684], ["O", 0.3932, 0.0135, 0.1368], ["O", 0.0314, 0.6163, 0.2141], ["Ti", 0.3803, 0.1386, 0.0328], ["O", 0.1768, 0.1484, 0.7199], ["N", 0.1413, 0.4986, 0.4089], ["O", 0.0526, 0.3818, 0.677], ["Ti", 0.0109, 0.6052, 0.4071], ["Ti", 0.9076, 0.3103, 0.5989], ["Ti", 0.582, 0.8266, 0.7245], ["Ti", 0.8826, 0.8726, 0.3609], ["Ti", 0.0651, 0.7608, 0.8641], ["Ti", 0.0866, 0.7787, 0.2281], ["N", 0.1622, 0.3284, 0.9158], ["N", 0.8861, 0.2902, 0.2907], ["N", 0.178, 0.1711, 0.3548], ["O", 0.2491, 0.1994, 0.1182], ["Ti", 0.1832, 0.4937, 0.9656], ["O", 0.7904, 0.4199, 0.59], ["N", 0.4562, 0.7206, 0.7691], ["Ti", 0.2735, 0.0837, 0.2599], ["N", 0.7085, 0.7772, 0.6333], ["N", 0.7582, 0.7511, 0.3539], ["O", 0.4257, 0.1796, 0.2878], ["O", 0.874, 0.5171, 0.359], ["Ti", 0.0846, 0.8557, 0.5472], ["O", 0.5059, 0.3065, 0.4896], ["O", 0.8899, 0.7776, 0.8643], ["O", 0.1335, 0.0124, 0.5306], ["O", 0.3589, 0.1345, 0.5778], ["Ti", 0.1571, 0.4921, 0.5838], ["O", 0.6589, 0.2085, 0.7119], ["O", 0.6398, 0.8576, 0.8778], ["Ti", 0.8687, 0.8464, 0.6807], ["O", 0.2461, 0.7727, 0.9063], ["O", 0.9061, 0.2261, 0.7403], ["O", 0.0702, 0.5962, 0.9004], ["O", 0.2176, 0.4836, 0.1259], ["O", 0.0025, 0.3738, 0.0907], ["N", 0.5416, 0.1478, 0.9875]]}, "run_times": ["r²SCAN and HSE06 on the channel's crystal in our DFT code (8 atoms): 8 s on 16 vCPUs (Intel Xeon).", "melt and quench of the insulator on the channel with PET-MAD, 10 runs (280 atoms): 668 to 1,707 s each on 16 vCPUs (AMD EPYC, Intel Xeon).", "r²SCAN relaxation of the stack in our DFT code, 10 runs (376 atoms): 231 to 382 s each on 16 vCPUs (AMD EPYC, Intel Xeon).", "melt, quench and vibrations of the glass with PET-MAD, on its energy's gradient, 6 runs (107 atoms): 3,206 to 3,387 s each on 4 vCPUs (AMD EPYC).", "r²SCAN relaxation of the glass in our DFT code, 6 runs (107 atoms): 161 to 536 s each on 16 vCPUs (AMD EPYC, Intel Xeon).", "levels of the glass in our DFT code, once with HSE06 and twice with dielectric-dependent PBE0, 6 runs (107 atoms): 303 to 820 s each on 16 vCPUs (AMD EPYC, Intel Xeon)."]}